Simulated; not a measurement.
{"formula": "SrCr2O4", "space_group": "Pmmn", "property": "surface energy and band edges", "of": {"face": "(0 1 1)", "terminations": ["half a plane of O, with Sr at 0.26 Å beneath it as cut", "half a plane of O, with Sr at 0.69 Å beneath it as cut"]}, "method": {"name": "r²SCAN+U (U = 1 eV on Cr) on a slab, with HSE06 for the band edges that are marked so", "program": "dft", "known_error": "Magnets with a gap are untested, and on ten faces of other crystals ionisation energies were on average 0.8 eV too low in r²SCAN and 0.4 eV off in HSE06, and up to 1.7 and 1.1 too low. No slab in those tests had a U."}, "notes": ["The slab was started in the crystal's magnetic order, and no other was tried at the face.", "The band edges are the crystal's own, and leave out the face's states in the gap, which either side may hold.", "The moments are sizes, for each element's outermost atoms, however deep those lie. Each is within a sphere whose radius is about 0.4 of its atom's shortest bond, so a change in that bond at the face changes the value by that alone.", "The cut leaves half of one plane on each side, and a face that ends in a whole plane can have very different values.", "The cut breaks 10.7 Cr–O (1.97 to 2.04 Å) and 8.0 Sr–O (2.41 to 2.57 Å) bonds per nm², for the two new faces together.", "The slab's two sides differ, so its energy and stress are their means, and any pair of numbers is in the order of the terminations.", "With a U, the d or f electrons at a face may have several states, and no other was sought.", "The slab is bare and stoichiometric. A learned potential (PET-OMat) chose its cut and starting positions, from which r²SCAN+U relaxed it, with its middle held. A reconstruction may have been missed.", "The remaining notes are on the crystal's structure and ground state.", "In our tests on oxides, the gap in r²SCAN with a U missed measured ones by 0.5 eV on average, and was about as often too wide as too narrow.", "r²SCAN+U can choose the wrong magnetic order, or give one to a crystal that really has none."], "caution": "Some of these results are doubtful; see the notes after them.", "structure": {"origin_choice": 2, "cell": {"a": 5.88, "b": 11.648, "c": 5.133}, "sites": [["Sr", "2a", 0.25, 0.25, 0.1387], ["Sr", "2b", 0.25, 0.75, 0.4557], ["Cr", "4c", 0, 0, 0], ["Cr", "4e", 0.25, 0.0068, 0.5036], ["O", "4e", 0.25, 0.0915, 0.8346], ["O", "4e", 0.25, 0.5849, 0.1731], ["O", "8g", 0.003, 0.594, 0.6662]], "relaxed_in": "r²SCAN+U (U = 1 eV on Cr)", "starting_structure": "a measured one from the Crystallography Open Database", "slab": {"atoms": 140, "thickness_A": 23.5, "surface_cell": {"a": 5.88, "b": 12.73, "gamma": 90.0}}}, "values": {"mean_surface_energy_J_per_m2": 1.43, "ionisation_energy_eV": [4.61, 4.9], "electron_affinity_eV": [1.41, 1.7], "ionisation_energy_hse06_eV": [5.54, 5.84], "electron_affinity_hse06_eV": [0.98, 1.28], "filled_surface_states_above_valence_top_eV": 0.95, "empty_surface_states_below_conduction_bottom_eV": 0.82, "mean_tensile_surface_stress_averaged_over_directions_N_per_m": 1.2, "outer_atoms_move_out_from_slab_middle_A": [{"O": -0.12}, {"O": -0.04}], "moment_within_spheres_of_topmost_atoms_μB": [{"Cr": 2.33}, {"Cr": 2.29}], "their_moment_within_spheres_in_the_crystal_μB": [{"Cr": 2.41}, {"Cr": 2.41}]}, "ground_state": {"method": "r²SCAN+U", "program": "dft", "energy_above_hull_meV_per_atom": 0, "magnetic_order": "antiferromagnetic"}, "notes_on_the_results": {"notes": ["Those differ slightly, which adds to the error of any difference between the runs, and can by itself fail a check.", "Another cut of this face gives 1.43 J/m², as the mean of its two sides.", "The remaining notes are on the crystal's structure and ground state.", "In its magnetic order, a distortion shifts atoms by up to 0.04 Å, which is averaged out in the structure that is given."]}, "run_times": {"this_property": ["The learned potential PET-OMat, first guess at the structure, which DFT may not use (28 atoms): 9 s on 4 vCPUs (AMD EPYC).", "The learned potential PET-OMat, screening and relaxations of candidate slabs, 5 runs: from 10 s (at most 96 atoms) to 5.4 min (at most 96 atoms, 9 faces) on 16 vCPUs (AMD EPYC), summing to 15 min.", "r²SCAN+U relaxation in a fixed cell, 7 runs (spin-polarised, cell with vacuum): from 2.7 min (84 atoms, 6 k-points, 7 steps) to 6.3 min (168 atoms, 4 k-points, 6 steps) on 16 vCPUs (AMD EPYC), summing to 34 min.", "r²SCAN+U relaxation in a fixed cell (112 atoms, 28 k-points, spin-polarised, cell with vacuum, 5 steps): 8.9 min on 32 vCPUs (AMD EPYC).", "r²SCAN+U single point, 14 runs (spin-polarised): from 25 s (28 atoms, 40 k-points) to 6.7 min (140 atoms, 8 k-points, cell with vacuum) on 16 vCPUs (AMD EPYC), summing to 41 min.", "r²SCAN+U single point with band energies, 4 runs (spin-polarised): from 15 s (28 atoms, 24 k-points, bands at 1 k-point) to 13 min (168 atoms, 4 k-points, bands at 12 k-points, cell with vacuum) on 16 vCPUs (AMD EPYC), summing to 37 min.", "r²SCAN+U single point with band energies (28 atoms, 18 k-points, bands at 1 k-point, spin-polarised): 37 s on 4 vCPUs (AMD EPYC).", "HSE06 single point with band energies (28 atoms, 18 k-points, bands at 5 k-points, spin-polarised): 2.0 min on 16 vCPUs (Intel Xeon).", "HSE06 single point, 3 runs (spin-polarised, cell with vacuum): from 4.6 min (84 atoms, 3 k-points) to 15 min (112 atoms, 4 k-points) on 16 vCPUs (AMD EPYC), summing to 24 min.", "r²SCAN+U relaxation in a fixed cell (56 atoms, 6 k-points, spin-polarised, cell with vacuum, 8 steps): 15 min on 16 vCPUs (AMD EPYC).", "r²SCAN+U single point, 2 runs (60 k-points, spin-polarised, cell with vacuum): 22 min (56 atoms) and 96 min (112 atoms) on 32 vCPUs.", "r²SCAN+U single point (56 atoms, 8 k-points, spin-polarised, cell with vacuum): 6.2 min on 16 vCPUs (AMD EPYC).", "HSE06 single point, with its SCF unconverged (56 atoms, 8 k-points, spin-polarised, cell with vacuum): 17 min on 16 vCPUs (AMD EPYC).", "HSE06 single point, unfinished (56 atoms, 8 k-points, spin-polarised, cell with vacuum): 20 h on 16 vCPUs (AMD EPYC).", "Together these used 438 vCPU-hours.", "These runs were for 4 cuts of its faces together."]}}